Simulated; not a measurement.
{"material": "Zr₅Si₃ on AlAs(001)", "family": "semiconductors under one contact", "design": {"semiconductor": "AlAs", "face": "(001)", "contact": "Zr5Si3"}, "name": "Zr₅Si₃ on AlAs(001)", "semiconductor": "AlAs", "semiconductor_face": "(001)", "contact": "Zr5Si3", "contact_structure": "Mn₅Si₃ type", "contact_space_group": "P6_3/mcm", "spin": "none, so any magnetic order is left out", "terminating_element": null, "segregated_element": null, "method": "Periodic cells of alternating semiconductor and contact, each with two interfaces and its own orientation of the contact, which takes the strain. The learned potential PET-MAD chose each cell's endings and arrangement. Our DFT code then relaxed all but the semiconductor's middle in r²SCAN (PAW, 480 eV). A barrier joins r²SCAN's Fermi level to the bulk's HSE06 band edges through the electrostatic potential in that middle, with spin–orbit coupling in the valence edge. It and the interface energy are means of the cell's two interfaces. The interface energy is against the bulk semiconductor and the strained contact, whose strain energy is the learned potential's, at the chemical potentials given, which are in the middle of any range that is left free, and against the pure element for any added atoms. That with no reservoir has each cell at the potentials that favour it least, of those that the two crystals allow. A relaxation has settled once its forces are under 0.12 eV/Å and the next step promises under 0.03 eV, or once they are under 0.35 eV/Å and two steps have gained under 0.03 eV.", "check_against_measurements": {"summary": "The calculated electron barriers were compared with 84 published values, for cleanly laid metals and a few silicides on 16 semiconductors, and their difference between two semiconductors under one contact was 0.42 eV off (root mean square), or 0.38 eV without two partly finished cases. Diamond, SiC, GaN and ZnO were then set aside, as their barriers had been 0.6 to 1.2 eV off in separate checks of changing the contact, and on the other eleven it was 0.30 eV off, against 0.58 eV for predicting none, with barriers that were 0.16 eV too low on average, and nearly 0.4 eV on ZnS, ZnTe and CdTe. The difference between two contacts on one III–V crystal was worse than predicting none, and so was that between two nitrides or other such compounds on Si or Ge. On Ge, counting a later comparison, six of the seven contacts that were calculated under 0.35 eV measure 0.49 to 0.60. The ordered alloys, InAs, GaSb, AlSb, AlP, BP, BAs, BeTe, CdSe, the polar faces of CdS, compound contacts on any of these but Si and Ge, hole barriers, interface energies and the effect of changing the face are unchecked.", "properties": {"electron barrier": {"bar": "missed, with an error in a change of 0.42 eV, against a bar of 0.40 and 1.50 for predicting no change, once two partly finished cases are counted", "least_change_taken_as_resolved": "0.45 eV"}}, "failed": {"a barrier's change between two contacts on one III–V crystal": "an error in a change of 0.22 eV, against a bar of 0.40 and 0.17 for predicting no change", "a barrier's change between two nitrides or other such compounds on Si or Ge": "an error in a change of 0.36 eV, against a bar of 0.40 and 0.26 for predicting no change"}}, "notes": ["arsenic's chemical potential is against its layers as r²SCAN relaxed them, which lie much further apart than in grey arsenic", "every interface is clean and at 0 K; the search lets the outer 3 to 4 Å of each crystal mix, which for a reactive metal can take up most or all of the contact, as that may be only 11 Å thick", "the search is short and can miss the lowest arrangement, and the barriers have no image lowering or band bending", "the k-mesh is shifted to leave out the zone's centre, so states at a band's very edge aren't sampled; a negative barrier means that the Fermi level lies in the band, and its size is rough", "VASP supplied the band edges' small steps from the k-mesh to the true extrema, and the spin–orbit shift"], "caution": "Some of these results are doubtful; see the notes after them.", "electron_barrier_eV": 0.59, "hole_barrier_eV": 1.4, "hse06_band_gap_eV": 1.99, "interface_energy_J_per_m2": 0.59, "interface_energy_with_no_reservoir_J_per_m2": 1.79, "values_are": "means over the cells", "cells_without_a_result": 0, "barrier_standard_error_eV": 0.14, "barrier_standard_error_is": "from the 0.14 eV by which such a contact's cells usually scatter", "chemical_potentials_against_the_elements_eV": {"Al": -0.63, "As": -0.63, "Zr": -0.7, "Si": -1.17}, "cells": [{"contact_face": "(10-10)", "contact_strains_percent": [6.5, 1.9], "area_angstrom2": 96.7, "formula": "Al48As54Si16Zr42", "electron_barrier_eV": 0.59, "hole_barrier_eV": 1.4, "interface_energy_J_per_m2": 0.59, "k_mesh": [6, 2, 1], "largest_force_eV_per_angstrom": 0.08, "relaxation_settled": true, "thickest_mixed_layer_angstrom": 2.0, "contact_atoms": 58, "contact_atoms_over_3.6_angstrom_from_the_semiconductors": 32, "structure_from_the_learned_potential": {"lattice_angstrom": [[4.014, 4.014, 0.0], [-12.041, 12.041, 0.0], [-5.764, 4.028, 36.253]], "species": ["Zr", "Zr", "Si", "Zr", "Zr", "Si", "Si", "Si", "Zr", "Zr", "Zr", "Zr", "Zr", "Zr", "Zr", "Zr", "As", "As", "As", "As", "As", "As", "Zr", "Al", "Al", "Al", "Al", "Al", "Al", "As", "As", "As", "As", "As", "As", "Al", "Al", "Al", "Al", "Al", "Al", "As", "As", "As", "As", "As", "As", "Al", "Al", "Al", "Al", "Al", "Al", "As", "As", "As", "As", "As", "As", "Al", "Al", "Al", "Al", "Al", "Al", "As", "As", "As", "As", "As", "As", "Al", "Al", "Al", "Al", "Al", "Al", "As", "As", "As", "As", "As", "As", "Al", "Al", "Al", "Al", "Al", "Al", "As", "As", "As", "As", "As", "As", "Al", "Al", "Al", "Al", "Al", "Al", "As", "As", "As", "As", "As", "As", "Al", "Al", "Al", "Al", "Al", "Al", "Zr", "As", "As", "As", "As", "As", "As", "Zr", "Zr", "Zr", "Zr", "Zr", "Zr", "Zr", "Zr", "Si", "Si", "Si", "Zr", "Zr", "Si", "Zr", "Zr", "Zr", "Zr", "Zr", "Zr", "Zr", "Zr", "Zr", "Zr", "Si", "Si", "Si", "Si", "Si", "Si", "Si", "Si", "Zr", "Zr", "Zr", "Zr", "Zr", "Zr", "Zr", "Zr"], "cartesian_positions_angstrom": [[-6.135, 7.261, -14.994], [-1.333, 6.452, -14.714], [-3.461, 8.587, -14.921], [-7.343, 12.397, -14.808], [-0.149, 1.152, -14.711], [-3.99, 5.077, -14.778], [-9.496, 14.444, -14.691], [-10.037, 11.111, -14.719], [-5.007, 10.229, -13.366], [-2.579, 3.53, -12.937], [1.133, 3.839, -12.871], [-8.571, 9.73, -12.801], [-1.84, 9.069, -12.734], [-7.79, 14.762, -12.509], [-3.773, 6.978, -12.69], [-9.761, 12.739, -12.406], [-6.589, 7.846, -12.493], [-0.861, 5.754, -12.102], [-6.843, 12.034, -12.173], [-0.504, 1.553, -12.036], [-4.08, 9.073, -10.973], [-3.977, 4.93, -10.862], [-4.302, 11.695, -10.418], [-6.724, 10.062, -10.287], [-6.14, 14.261, -10.19], [-2.023, 2.217, -10.136], [-9.208, 14.39, -10.024], [-1.993, 9.75, -9.718], [-2.031, 5.991, -9.891], [-9.942, 12.286, -8.725], [2.031, 4.202, -8.654], [-6.151, 7.971, -8.594], [-6.171, 12.128, -8.584], [-1.834, 4.002, -8.456], [-2.039, 7.846, -8.289], [0.073, 0.134, -7.246], [-4.12, 7.965, -7.053], [-3.919, 3.946, -7.067], [-8.123, 12.114, -7.103], [-4.118, 12.002, -7.098], [0.144, 3.996, -7.066], [-8.04, 10.046, -5.734], [-8.012, 14.15, -5.745], [-4.042, 5.968, -5.669], [-4.052, 10.004, -5.692], [0.033, 2.006, -5.676], [0.028, 5.989, -5.653], [-6.021, 6.021, -4.257], [-6.021, 10.034, -4.257], [-2.007, 2.007, -4.257], [-2.007, 6.021, -4.257], [-10.034, 10.034, -4.257], [2.007, 2.007, -4.257], [-6.021, 8.028, -2.838], [-6.021, 12.041, -2.838], [-2.007, 4.014, -2.838], [-2.007, 8.028, -2.838], [-10.034, 12.041, -2.838], [2.007, 4.014, -2.838], [-4.014, 4.014, -1.419], [-4.014, 8.028, -1.419], [0.0, 0.0, -1.419], [0.0, 4.014, -1.419], [-8.028, 8.028, -1.419], [-8.028, 12.041, -1.419], [-4.014, 6.021, 0.0], [-4.014, 10.034, 0.0], [0.0, 2.007, 0.0], [0.0, 6.021, 0.0], [-8.028, 10.034, 0.0], [-8.028, 14.048, 0.0], [-2.007, 2.007, 1.419], [-2.007, 6.021, 1.419], [-10.034, 10.034, 1.419], [2.007, 2.007, 1.419], [-6.021, 6.021, 1.419], [-6.021, 10.034, 1.419], [-2.007, 4.014, 2.838], [-2.007, 8.028, 2.838], [-10.034, 12.041, 2.838], [2.007, 4.014, 2.838], [-6.021, 8.028, 2.838], [-6.021, 12.041, 2.838], [0.0, 0.0, 4.257], [0.0, 4.014, 4.257], [-8.028, 8.028, 4.257], [-8.028, 12.041, 4.257], [-4.014, 4.014, 4.257], [-4.014, 8.028, 4.257], [-0.096, 2.007, 5.743], [0.008, 5.986, 5.679], [-7.974, 10.074, 5.688], [-8.028, 14.068, 5.722], [-4.012, 5.984, 5.641], [-3.98, 10.053, 5.692], [-2.014, 5.84, 7.023], [-9.976, 10.169, 7.069], [1.95, 2.156, 7.083], [-1.953, 9.933, 7.089], [-5.966, 10.089, 7.112], [1.888, 5.973, 7.254], [-5.898, 8.002, 8.386], [-2.052, 7.793, 8.405], [-10.06, 12.24, 8.507], [-5.882, 12.232, 8.599], [-2.193, 4.009, 8.663], [1.83, 3.956, 8.745], [-3.958, 8.113, 9.957], [-3.762, 11.853, 9.974], [-0.29, 3.253, 10.014], [-0.29, 8.045, 10.077], [-0.072, 0.162, 10.133], [-7.812, 12.829, 10.244], [-9.456, 10.456, 10.326], [-2.146, 9.8, 10.869], [-6.817, 10.037, 10.919], [0.717, 6.63, 11.99], [-9.776, 12.876, 12.068], [-3.499, 6.918, 12.212], [-5.478, 12.653, 12.369], [1.55, 3.81, 12.262], [-4.497, 9.859, 12.45], [-0.469, 1.823, 12.463], [-6.479, 7.82, 12.654], [-7.445, 14.618, 12.717], [-1.567, 4.943, 12.796], [-1.175, 8.567, 13.131], [-7.854, 11.07, 13.261], [3.19, 4.057, 14.611], [-0.133, 3.572, 14.613], [-2.774, 10.072, 14.79], [1.112, 6.23, 14.686], [-10.114, 13.437, 14.672], [-6.134, 9.534, 14.812], [-4.072, 7.428, 14.801], [-4.841, 12.176, 14.857], [-7.195, 14.55, 16.285], [-1.228, 8.561, 16.476], [-7.693, 11.035, 16.484], [-1.748, 5.084, 16.32], [-6.461, 7.79, 17.053], [-0.479, 1.81, 16.861], [-4.456, 9.798, 17.086], [1.526, 3.813, 16.91], [-5.277, 12.65, 17.423], [0.71, 6.627, 17.346], [-9.65, 12.989, 17.282], [-3.641, 6.963, 17.421], [-8.299, 15.677, 18.671], [-2.289, 9.632, 18.926], [-6.628, 9.962, 18.931], [-0.661, 3.977, 18.776], [-9.472, 10.83, 19.191], [-3.474, 4.776, 19.239], [-7.466, 12.838, 19.184], [-1.468, 6.787, 19.264], [-4.208, 11.562, 19.863], [1.806, 5.527, 19.782], [1.285, 2.068, 19.643], [-4.727, 8.035, 19.9]]}, "structure_relaxed_in_r2scan": {"lattice_angstrom": [[4.014, 4.014, 0.0], [-12.041, 12.041, 0.0], [-5.767, 4.075, 36.164]], "species": ["Zr", "Zr", "Si", "Zr", "Zr", "Si", "Si", "Si", "Zr", "Zr", "Zr", "Zr", "Zr", "Zr", "Zr", "Zr", "As", "As", "As", "As", "As", "As", "Zr", "Al", "Al", "Al", "Al", "Al", "Al", "As", "As", "As", "As", "As", "As", "Al", "Al", "Al", "Al", "Al", "Al", "As", "As", "As", "As", "As", "As", "Al", "Al", "Al", "Al", "Al", "Al", "As", "As", "As", "As", "As", "As", "Al", "Al", "Al", "Al", "Al", "Al", "As", "As", "As", "As", "As", "As", "Al", "Al", "Al", "Al", "Al", "Al", "As", "As", "As", "As", "As", "As", "Al", "Al", "Al", "Al", "Al", "Al", "As", "As", "As", "As", "As", "As", "Al", "Al", "Al", "Al", "Al", "Al", "As", "As", "As", "As", "As", "As", "Al", "Al", "Al", "Al", "Al", "Al", "Zr", "As", "As", "As", "As", "As", "As", "Zr", "Zr", "Zr", "Zr", "Zr", "Zr", "Zr", "Zr", "Si", "Si", "Si", "Zr", "Zr", "Si", "Zr", "Zr", "Zr", "Zr", "Zr", "Zr", "Zr", "Zr", "Zr", "Zr", "Si", "Si", "Si", "Si", "Si", "Si", "Si", "Si", "Zr", "Zr", "Zr", "Zr", "Zr", "Zr", "Zr", "Zr"], "cartesian_positions_angstrom": [[-6.152, 7.204, -14.951], [-1.352, 6.394, -14.706], [-3.476, 8.499, -14.872], [-7.363, 12.361, -14.757], [-0.146, 1.117, -14.644], [-4.011, 5.053, -14.757], [-9.479, 14.438, -14.646], [-10.054, 11.076, -14.694], [-5.033, 10.148, -13.318], [-2.555, 3.488, -12.953], [1.12, 3.85, -12.833], [-8.548, 9.688, -12.788], [-1.826, 8.946, -12.671], [-7.799, 14.746, -12.445], [-3.784, 6.907, -12.61], [-9.774, 12.719, -12.398], [-6.584, 7.782, -12.463], [-0.904, 5.821, -12.105], [-6.811, 12.031, -12.139], [-0.482, 1.553, -11.993], [-4.068, 9.027, -10.929], [-3.913, 4.752, -10.83], [-4.386, 11.677, -10.494], [-6.914, 10.155, -10.212], [-6.136, 14.288, -10.16], [-2.012, 2.223, -10.122], [-9.196, 14.372, -9.994], [-1.969, 9.82, -9.79], [-2.029, 5.994, -9.882], [-9.954, 12.277, -8.673], [2.03, 4.206, -8.637], [-6.179, 8.016, -8.614], [-6.178, 12.091, -8.552], [-1.836, 4.01, -8.426], [-2.025, 7.896, -8.311], [0.061, 0.136, -7.229], [-4.128, 7.974, -7.086], [-3.926, 3.962, -7.06], [-8.134, 12.117, -7.073], [-4.119, 11.984, -7.104], [0.148, 3.998, -7.057], [-8.044, 10.036, -5.719], [-8.018, 14.153, -5.718], [-4.037, 5.986, -5.667], [-4.048, 9.995, -5.682], [0.031, 2.01, -5.655], [0.028, 5.996, -5.644], [-6.021, 6.021, -4.257], [-6.021, 10.034, -4.257], [-2.007, 2.007, -4.257], [-2.007, 6.021, -4.257], [-10.034, 10.034, -4.257], [2.007, 2.007, -4.257], [-6.021, 8.028, -2.838], [-6.021, 12.041, -2.838], [-2.007, 4.014, -2.838], [-2.007, 8.028, -2.838], [-10.034, 12.041, -2.838], [2.007, 4.014, -2.838], [-4.014, 4.014, -1.419], [-4.014, 8.028, -1.419], [0.0, 0.0, -1.419], [0.0, 4.014, -1.419], [-8.028, 8.028, -1.419], [-8.028, 12.041, -1.419], [-4.014, 6.021, 0.0], [-4.014, 10.034, 0.0], [0.0, 2.007, 0.0], [0.0, 6.021, 0.0], [-8.028, 10.034, 0.0], [-8.028, 14.048, 0.0], [-2.007, 2.007, 1.419], [-2.007, 6.021, 1.419], [-10.034, 10.034, 1.419], [2.007, 2.007, 1.419], [-6.021, 6.021, 1.419], [-6.021, 10.034, 1.419], [-2.007, 4.014, 2.838], [-2.007, 8.028, 2.838], [-10.034, 12.041, 2.838], [2.007, 4.014, 2.838], [-6.021, 8.028, 2.838], [-6.021, 12.041, 2.838], [0.0, 0.0, 4.257], [0.0, 4.014, 4.257], [-8.028, 8.028, 4.257], [-8.028, 12.041, 4.257], [-4.014, 4.014, 4.257], [-4.014, 8.028, 4.257], [-0.093, 2.01, 5.72], [0.012, 5.991, 5.661], [-7.966, 10.068, 5.676], [-8.012, 14.07, 5.706], [-4.0, 5.988, 5.635], [-3.983, 10.052, 5.68], [-1.998, 5.85, 7.029], [-9.956, 10.162, 7.079], [1.958, 2.153, 7.057], [-1.953, 9.941, 7.074], [-5.966, 10.101, 7.123], [1.894, 5.987, 7.24], [-5.903, 8.0, 8.388], [-2.018, 7.817, 8.4], [-9.993, 12.237, 8.498], [-5.928, 12.229, 8.605], [-2.172, 4.013, 8.66], [1.862, 3.963, 8.681], [-3.947, 8.043, 9.95], [-3.812, 11.927, 9.964], [-0.231, 3.233, 9.974], [-0.244, 8.034, 10.103], [-0.085, 0.17, 10.119], [-7.952, 12.99, 10.175], [-9.482, 10.479, 10.407], [-2.208, 9.762, 10.865], [-6.796, 10.046, 10.901], [0.684, 6.572, 11.986], [-9.782, 12.85, 12.069], [-3.555, 6.888, 12.198], [-5.491, 12.633, 12.372], [1.534, 3.813, 12.324], [-4.515, 9.828, 12.468], [-0.494, 1.833, 12.416], [-6.497, 7.812, 12.576], [-7.43, 14.606, 12.739], [-1.612, 4.916, 12.748], [-1.182, 8.51, 13.11], [-7.834, 11.052, 13.235], [3.203, 4.082, 14.616], [-0.174, 3.547, 14.595], [-2.792, 10.073, 14.774], [1.107, 6.218, 14.651], [-10.128, 13.458, 14.641], [-6.125, 9.498, 14.807], [-4.077, 7.399, 14.779], [-4.841, 12.181, 14.846], [-7.171, 14.533, 16.23], [-1.221, 8.536, 16.429], [-7.722, 11.044, 16.427], [-1.768, 5.102, 16.262], [-6.464, 7.769, 17.05], [-0.48, 1.812, 16.836], [-4.456, 9.778, 17.068], [1.52, 3.816, 16.861], [-5.256, 12.633, 17.419], [0.719, 6.624, 17.322], [-9.665, 13.011, 17.26], [-3.652, 6.975, 17.411], [-8.304, 15.642, 18.606], [-2.285, 9.603, 18.892], [-6.666, 9.968, 18.857], [-0.677, 3.988, 18.735], [-9.479, 10.825, 19.148], [-3.475, 4.773, 19.215], [-7.473, 12.829, 19.15], [-1.47, 6.784, 19.227], [-4.198, 11.52, 19.857], [1.819, 5.516, 19.77], [1.27, 2.081, 19.627], [-4.766, 8.055, 19.897]]}}], "notes_on_the_results": {"notes": ["in cell 1 the two interfaces together are rich in the semiconductor's anions, as the search could choose among a face's endings and add atoms; a real contact with fewer to draw on could have another barrier", "in its cell the two crystals have mixed, so the interface isn't abrupt: the barrier there is that of the mixed layer found, and not of the contact's own crystal and face, and the interface energy includes the heat of that reaction, as far as this thin cell and short search let it go", "the search could add or remove atoms at the chemical potentials given, as if from a reservoir, and the interface energy includes what that gained; had the two crystals been their only source, with pure elements left over, the same cells would give 1.79 J/m², or less if those elements reacted in turn"]}, "run_times": ["structure search with the learned potential PET-MAD (160 atoms): 976 s on 16 vCPUs (AMD EPYC).", "r²SCAN relaxation in our DFT code (160 atoms): 271 s on 16 vCPUs (AMD EPYC).", "r²SCAN single point in our DFT code (160 atoms): 4,771 s on 16 vCPUs (Intel Xeon)."]}